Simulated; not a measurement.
{"formula": "FePaGe2O8", "space_group": "I-4m2", "property": "orbital make-up of the electronic states", "method": {"name": "r²SCAN+U (U = 2.5 eV on Fe), with Löwdin's projections of the states", "program": "our DFT code", "known_error": "In our tests on eleven compounds of Cr to Ni, VASP's U, which acts on other orbitals than our DFT code's, gave the d states 1 to 9 points more of the valence edge, in one made the lowest empty state another band's, and moved the d states' centre up by up to 0.4 eV and the anion's p down by up to 0.6 in the five where those were compared, while another choice of orbitals often changes a share by 10 to 60% of itself."}, "notes": ["Our DFT code projects the states on free atoms' orbitals, made orthogonal by Löwdin's method, and our own script averages over energy, so counts and shares are approximate.", "A shell's centre is the mean energy of the middle 80% of its filled states, over all its element's atoms, and its marks are the means around their 10% and 90% points. Its count includes its share of the bonds, so a formally empty shell has one too.", "What a shell has below the lowest energy that is counted, as in the 2s bands of N, O and F, is left out, so its count can be short.", "Energies are from the valence-band top, and states are counted down to −12 eV, or −17 for Ge 4s. A shell may have gaps between its marks, so its centre is a mean and needn't be a level. Weight in a distant band can pull a mark far out, and the centre too.", "The U lowers the filled states of the shell that it acts on and raises the empty ones, so these figures depend on its size.", "In reality the 5f states of Pa are much changed by spin–orbit coupling and by correlation, which are left out, so their figures are only a rough guide.", "The shares of the highest filled and the lowest empty state are means over any states that are degenerate with them. Those within 0.3 eV can differ, since a flatter band nearby can outweigh that state.", "The rest of the states lies in shells that aren't named, such as most elements' outer s, or in no orbital, as between the atoms. Most metals' empty p shells aren't projected on, so their neighbours' counts and shares take in part of that weight.", "The d shell of Pa is wide enough to take in part of the neighbours' states, so its weight in the filled states can be too high.", "The remaining notes are on the crystal's structure and ground state.", "Few compounds of Pa have been made, so a missing competing phase is likelier than usual.", "In our tests on oxides, the gap in r²SCAN with a U missed measured ones by 0.5 eV on average, and was about as often too wide as too narrow.", "With spin–orbit coupling a gap in r²SCAN+U is usually too narrow, so it needn't be nearer the real one than the gap without.", "r²SCAN+U can choose the wrong magnetic order, or give one to a crystal that really has none."], "values": {"filled_shells": {"Fe 3d": {"electrons_per_atom": 5.6, "centre_eV": -6.06, "lower_mark_eV": -7.1, "upper_mark_eV": -2.2}, "Pa 6d": {"electrons_per_atom": 1.5, "centre_eV": -3.33, "lower_mark_eV": -5.9, "upper_mark_eV": -1.5}, "Pa 5f": {"electrons_per_atom": 1.4, "centre_eV": -2.04, "lower_mark_eV": -4.5, "upper_mark_eV": -0.7}, "Ge 4s": {"electrons_per_atom": 0.6, "centre_eV": -6.89, "lower_mark_eV": -11.7, "upper_mark_eV": -4.4}, "Ge 4p": {"electrons_per_atom": 0.9, "centre_eV": -3.78, "lower_mark_eV": -5.2, "upper_mark_eV": -1.9}, "O 2p": {"electrons_per_atom": 4.9, "centre_eV": -2.15, "lower_mark_eV": -5.2, "upper_mark_eV": -0.5}}, "shares_within_0.3_eV_of_the_valence_band_top_percent": {"O 2p": 92, "Pa 5f": 2, "Fe 3d": 1, "the rest": 4}, "shares_within_0.3_eV_of_the_conduction_band_bottom_percent": {"Fe 3d": 86, "O 2p": 9, "Pa 5f": 2, "Ge 4p": 1, "Pa 6d": 1, "the rest": 2}, "shares_of_the_highest_filled_state_percent": {"O 2p": 93, "Pa 5f": 3, "Fe 3d": 1, "the rest": 4}, "shares_of_the_lowest_empty_state_percent": {"Fe 3d": 82, "O 2p": 8, "Pa 5f": 4, "Ge 4s": 2, "Pa 6d": 1, "the rest": 3}}, "structure": {"cell": {"a": 6.745, "c": 6.416}, "sites": [["Fe", "2a", 0, 0, 0], ["Pa", "2c", 0, 0.5, 0.25], ["Ge", "2b", 0, 0, 0.5], ["Ge", "2d", 0, 0.5, 0.75], ["O", "8i", 0.1856, 0, 0.6865], ["O", "8i", 0.305, 0, 0.0657]], "relaxed_in": "r²SCAN+U (U = 2.5 eV on Fe)", "starting_structure": "a calculated one from the Alexandria database"}, "ground_state": {"method": "r²SCAN+U", "program": "our DFT code", "energy_above_hull_meV_per_atom": 127, "magnetic_order": "antiferromagnetic"}, "run_times": {"this_property": ["Our DFT code, r²SCAN+U single point with density of states (24 atoms, 75 k-points, 726-point k-mesh for the density of states, spin-polarised): 3.6 min on 16 vCPUs (AMD EPYC)."]}}